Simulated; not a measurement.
{"material": "Cmcm TiSi₂(010) on P4/mmm TiAlN₂(001) [rock salt (100)]", "family": "joints between two conductors", "design": {"substrate": "TiAlN2", "film": "TiSi2 Cmcm", "fit": 1}, "method": "One abrupt interface between two stoichiometric slabs in vacuum, at 0 K, with the film strained to the substrate. Indices are on the axes of each space group's standard setting. Each crystal was relaxed beforehand in r²SCAN+rVV10 in VASP. The learned potential PET-MAD ranked its faces and endings, and with D3 chose the arrangement, and but for magnetic metals and some other magnets set the film's thinning and inner displacements and each slab's far face, which DFT holds as they are. r²SCAN+rVV10 in our DFT code (PAW, 480 eV, dipole correction) relaxed up to 6 Å on each side of the interface, and the same atoms of each slab alone, for up to three pairs of endings. The values are those of the pair with the highest work of separation less the cost of its two cuts, which is the potential's less what the bare slabs gain in DFT.", "check_against_measurements": {"summary": "The works were compared with published values for 30 pairs. The 6 pairs of solid elements, whose values rest on estimated surface energies, were 0.27 J/m² off (root mean square), but the 24 of a metal on a carbide, nitride or boride, mostly measured as liquid drops and then raised by 28% (the median by which the solid metals' calculated surface energies exceed their liquids' measured surface tensions), were 1.3 J/m² too high on average, and their differences hardly beat predicting none (1.15 against 1.26 J/m²). The work functions of 41 faces, nearly all of elements, were 0.31 eV off, and 0.11 eV too low on average. Works between other compounds, and the distance, are unchecked. About a fifth of the library was added after this comparison: most of its magnets, ordered alloys and semimetals, every crystal of over 24 atoms, and those with Pr, Nd or a noble gas.", "properties": {"work of separation": {"bar": "missed, with an error in a change of 1.18 J/m², against a bar of 0.45 and 1.44 for predicting no change", "least_change_taken_as_resolved": "1.45 J/m²"}, "contact potential": {"bar": "missed, with an error in a change of 0.41 eV, against a bar of 0.30 and 0.82 for predicting no change", "least_change_taken_as_resolved": "0.45 eV"}}}, "warnings": ["Under this face, TiAlN₂'s ordered cell has planes with unlike shares of Al and Ti, where a random alloy's are alike. So its bare levels and the values belong to this ordering and ending, and needn't be the alloy's.", "TiAlN₂ is a small ordered cell, which stands for a crystal whose mixed atoms are usually disordered.", "Nothing tests how far the two crystals would react in time, or whether this interface could be grown. Other faces, endings or oxygen contents can give very different values."], "substrate": {"formula": "TiAlN2", "space_group": "P4/mmm", "lattice_lengths_A": [2.923, 2.923, 4.207], "face": "(001)", "cells_in_the_ending": 1, "outer_planes_before_relaxing": "TiN, AlN at 2.1 Å", "on_the_relaxed_bare_face": "each element's outermost atom lies at a depth of 0.0 Å for N, 0.0 Å for Ti and 2.1 Å for Al", "bare_work_function_eV": 1.68}, "film": {"formula": "TiSi2", "space_group": "Cmcm", "lattice_lengths_A": [3.522, 13.501, 3.563], "face": "(010)", "cells_in_the_ending": 1, "outer_planes_before_relaxing": "Si₂, Ti at 2.0 Å, Si at 2.6 Å", "on_the_relaxed_bare_face": "each element's outermost atom lies at a depth of 0.0 Å for Si and 2.1 Å for Ti", "note": "The lattice lengths are the unstrained crystal's, and the bare levels the strained film's.", "bare_work_function_eV": 5.31}, "fit": "9 cells of TiSi₂(010) on 13 of TiAlN₂(001), with [001] along [320], in 111.1 Å² and 264 atoms; the film is strained by −0.2% and −1.4% in the plane and +0.5% along its normal", "values": {"work_of_separation_J_per_m2": 2.63, "shortest_distance_across_A": 2.63, "contact_potential_eV": 3.63}, "standard_errors": {}, "definitions": {"work_of_separation_J_per_m2": "The energy to part the interface into two relaxed slabs, with the film still strained.", "shortest_distance_across_A": "The shortest distance between an atom of the substrate and one of the film.", "contact_potential_eV": "The film's work function less the substrate's, on the bare faces that join."}, "search": ["the learned potential PET-MAD, with D3's dispersion, relaxed 48 placings of 6 pairs of endings, and has a work of separation of 2.24 J/m² for this one", "TiAlN₂ ends, before relaxing and in one cell of its face, in TiN, AlN at 2.1 Å", "TiSi₂ ends, before relaxing and in one cell of its face, in Si₂, Ti at 2.0 Å, Si at 2.6 Å", "TiAlN₂'s indices are on its ordered cell's axes, and its (001) is the (100) face of its parent rock salt"], "other_endings": ["in the same DFT with TiSi₂ ending in Ti, Si at 0.6 Å, Si at 2.2 Å, Ti at 2.8 Å, which ranks 0.18 J/m² behind: contact potential +2.25 eV and work of separation 2.41 J/m², with a bare work function of 3.93 eV for TiSi₂ and Si–N nearest across (its joined cell's furthest atom, of Si, moved 1.10 Å)", "in the same DFT with TiSi₂ ending in Si, Ti at 0.6 Å, Si₂ at 2.6 Å, which ranks 0.31 J/m² behind: contact potential +2.57 eV and work of separation 2.17 J/m², with a bare work function of 4.24 eV for TiSi₂ and Si–N nearest across (its joined cell's furthest atom, of Si, moved 0.63 Å)"], "bonding": "shortest distance across 2.63 Å (Si–Ti, the film's atom first); contacts within 1.17 times their covalent radii and 0.7 Å of both atoms' shortest: Si–Ti 24.3 per nm² at 2.63–3.14 Å", "structure": {"cell_A": [[-8.77, -5.847, 0.0], [5.847, -8.77, 0.0], [0.0, 0.0, 38.4]], "symbols": "Al N Ti N Al N Ti N Al N Ti N Al N Ti N Al N Ti N Al N Ti N Al N Ti N Al N Ti N Al N Ti N Al N Ti N Al N Ti N Al N Ti N Al N Ti N Al N Ti N Al N Ti N Al N Ti N Al N Ti N Al N Ti N Al N Ti N Al N Ti N Al N Ti N Al N Ti N Al N Ti N Al N Ti N Al N Ti N Al N Ti N Al N Ti N Al N Ti N Al N Ti N Al N Ti N Al N Ti N Al N Ti N Al N Ti N Al N Ti N Al N Ti N Al N Ti N Al N Ti N Al N Ti N Al N Ti N Ti Si Si Ti Si Si Ti Si Si Ti Si Si Ti Si Si Ti Si Si Ti Si Si Ti Si Si Ti Si Si Ti Si Si Ti Si Si Ti Si Si Ti Si Si Ti Si Si Ti Si Si Ti Si Si Ti Si Si Ti Si Si Ti Si Si Ti Si Si Ti Si Si Ti Si Si Ti Si Si Ti Si Si Ti Si Si Ti Si Si Ti Si Si Ti Si Si Ti Si Si Ti Si Si Ti Si Si Ti Si Si Ti Si Si Ti Si Si Ti Si Si Ti Si Si", "substrate_atoms": 156, "positions_from_the_learned_potential_A": [[-5.85, -8.77, 7.02], [-4.39, -7.31, 6.93], [-4.39, -7.31, 9.09], [-5.85, -8.77, 9.09], [-5.85, -8.77, 11.17], [-4.39, -7.31, 11.17], [-4.39, -7.31, 13.28], [-5.85, -8.77, 13.23], [-5.85, -8.74, 15.38], [-4.4, -7.31, 15.3], [-4.39, -7.34, 17.7], [-5.85, -8.78, 17.3], [-5.85, -5.84, 7.02], [-4.39, -4.38, 6.93], [-4.39, -4.39, 9.09], [-5.85, -5.85, 9.09], [-5.85, -5.85, 11.17], [-4.39, -4.39, 11.17], [-4.39, -4.39, 13.28], [-5.85, -5.85, 13.21], [-5.87, -5.83, 15.43], [-4.4, -4.38, 15.32], [-4.38, -4.39, 17.65], [-5.83, -5.85, 17.33], [-2.92, -11.69, 7.02], [-1.47, -10.23, 6.93], [-1.46, -10.23, 9.09], [-2.92, -11.69, 9.09], [-2.92, -11.69, 11.17], [-1.46, -10.23, 11.17], [-1.46, -10.24, 13.28], [-2.92, -11.7, 13.22], [-2.89, -11.73, 15.4], [-1.47, -10.25, 15.32], [-1.44, -10.25, 17.56], [-2.92, -11.7, 17.32], [-2.92, -8.77, 7.02], [-1.47, -7.31, 6.93], [-1.46, -7.31, 9.09], [-2.92, -8.77, 9.09], [-2.92, -8.77, 11.17], [-1.46, -7.31, 11.17], [-1.46, -7.31, 13.27], [-2.92, -8.77, 13.23], [-2.94, -8.78, 15.36], [-1.47, -7.31, 15.29], [-1.45, -7.33, 17.45], [-2.92, -8.76, 17.29], [-2.92, -5.84, 7.02], [-1.47, -4.38, 6.93], [-1.46, -4.39, 9.09], [-2.92, -5.85, 9.09], [-2.92, -5.85, 11.17], [-1.46, -4.39, 11.17], [-1.46, -4.38, 13.28], [-2.93, -5.85, 13.23], [-2.96, -5.85, 15.36], [-1.46, -4.38, 15.3], [-1.48, -4.4, 17.48], [-2.92, -5.85, 17.27], [-2.92, -2.92, 7.02], [-1.47, -1.46, 6.93], [-1.46, -1.46, 9.09], [-2.92, -2.92, 9.09], [-2.92, -2.92, 11.17], [-1.46, -1.46, 11.17], [-1.46, -1.46, 13.28], [-2.92, -2.92, 13.23], [-2.93, -2.91, 15.37], [-1.45, -1.45, 15.31], [-1.47, -1.45, 17.69], [-2.91, -2.92, 17.29], [-0.0, -11.69, 7.02], [1.46, -10.23, 6.93], [1.46, -10.23, 9.09], [-0.0, -11.69, 9.09], [-0.0, -11.69, 11.17], [1.46, -10.23, 11.17], [1.46, -10.24, 13.28], [0.0, -11.7, 13.22], [-0.02, -11.73, 15.41], [1.46, -10.24, 15.31], [1.49, -10.22, 17.58], [-0.0, -11.68, 17.32], [-0.0, -8.77, 7.02], [1.46, -7.31, 6.93], [1.46, -7.31, 9.09], [-0.0, -8.77, 9.09], [0.0, -8.77, 11.17], [1.46, -7.31, 11.17], [1.47, -7.31, 13.27], [0.0, -8.78, 13.23], [0.01, -8.8, 15.34], [1.46, -7.31, 15.29], [1.47, -7.29, 17.45], [-0.0, -8.77, 17.26], [-0.0, -5.84, 7.02], [1.46, -4.38, 6.93], [1.46, -4.39, 9.09], [-0.0, -5.85, 9.09], [-0.0, -5.85, 11.17], [1.46, -4.39, 11.17], [1.46, -4.38, 13.28], [0.0, -5.85, 13.23], [0.0, -5.83, 15.34], [1.46, -4.38, 15.3], [1.43, -4.37, 17.55], [0.0, -5.85, 17.27], [-0.0, -2.92, 7.02], [-7.31, -7.31, 6.93], [-7.31, -7.31, 9.09], [-0.0, -2.92, 9.09], [-0.0, -2.92, 11.17], [-7.31, -7.31, 11.17], [-7.31, -7.3, 13.28], [0.0, -2.92, 13.23], [0.0, -2.89, 15.37], [-7.3, -7.3, 15.32], [-7.32, -7.32, 17.7], [0.0, -2.93, 17.27], [-2.92, -14.61, 7.02], [-1.47, -13.15, 6.93], [-1.46, -13.16, 9.09], [5.85, -8.77, 9.09], [0.0, 0.0, 11.17], [-1.46, -13.16, 11.17], [-1.46, -13.16, 13.27], [-8.77, -5.85, 13.21], [-8.73, -5.83, 15.43], [-1.46, -13.16, 15.27], [-1.43, -13.17, 18.04], [-8.76, -5.85, 17.34], [2.92, -8.77, 7.02], [4.38, -7.31, 6.93], [4.38, -7.31, 9.09], [2.92, -8.77, 9.09], [2.92, -8.77, 11.17], [4.39, -7.31, 11.17], [4.4, -7.31, 13.28], [2.93, -8.77, 13.23], [2.96, -8.78, 15.37], [4.4, -7.31, 15.32], [4.39, -7.28, 17.6], [2.91, -8.76, 17.29], [2.92, -5.84, 7.02], [-4.39, -10.23, 6.93], [-4.39, -10.23, 9.09], [2.92, -5.85, 9.09], [2.92, -5.85, 11.17], [-4.39, -10.23, 11.17], [-4.38, -10.23, 13.28], [2.93, -5.85, 13.23], [2.94, -5.83, 15.35], [-4.38, -10.24, 15.31], [-4.39, -10.22, 17.57], [2.91, -5.85, 17.26], [2.59, -6.45, 31.47], [0.16, -5.96, 31.31], [1.62, -4.99, 29.55], [1.13, -7.43, 28.85], [2.59, -6.45, 26.9], [0.16, -5.96, 26.9], [1.62, -4.99, 24.91], [1.14, -7.42, 24.33], [0.64, -3.53, 22.73], [0.15, -5.96, 22.1], [1.68, -5.06, 20.13], [1.09, -7.47, 20.13], [-0.33, -8.4, 31.47], [-2.76, -7.91, 31.31], [-1.3, -6.94, 29.55], [-1.79, -9.37, 28.85], [-0.33, -8.4, 26.9], [-2.77, -7.91, 26.9], [-1.3, -6.94, 24.91], [-1.79, -9.37, 24.34], [-2.28, -5.49, 22.73], [-2.77, -7.94, 22.1], [-1.34, -6.9, 20.13], [-1.75, -9.37, 20.13], [-3.25, -10.35, 31.47], [-5.69, -9.86, 31.31], [-4.23, -8.89, 29.55], [-4.72, -11.32, 28.85], [-3.26, -10.35, 26.9], [-5.69, -9.86, 26.9], [-4.23, -8.89, 24.91], [-4.72, -11.32, 24.33], [-5.21, -7.44, 22.73], [-5.69, -9.86, 22.09], [-4.25, -8.89, 20.1], [-4.66, -11.33, 20.09], [0.65, -3.53, 31.47], [-1.79, -3.04, 31.31], [-0.33, -2.06, 29.55], [-0.82, -4.5, 28.85], [0.64, -3.53, 26.9], [-1.79, -3.04, 26.9], [-0.33, -2.07, 24.91], [-0.82, -4.5, 24.33], [4.54, -9.36, 22.73], [-1.8, -3.04, 22.09], [-0.34, -1.99, 20.12], [-0.76, -4.45, 20.1], [-2.28, -5.48, 31.47], [-4.71, -4.99, 31.31], [-3.25, -4.01, 29.55], [-3.74, -6.45, 28.85], [-2.28, -5.48, 26.9], [-4.72, -4.99, 26.9], [-3.25, -4.01, 24.91], [-3.74, -6.46, 24.33], [1.63, -11.34, 22.74], [-4.72, -5.04, 22.16], [-3.24, -4.08, 20.13], [-3.77, -6.46, 20.13], [-5.2, -7.42, 31.47], [-7.64, -6.94, 31.31], [-6.18, -5.96, 29.55], [-6.67, -8.4, 28.85], [-5.2, -7.43, 26.9], [-7.64, -6.94, 26.9], [-6.18, -5.96, 24.91], [-6.67, -8.4, 24.34], [-1.31, -13.27, 22.7], [-7.67, -6.94, 22.17], [-6.28, -6.04, 20.15], [-6.75, -8.41, 20.14], [4.54, -9.37, 31.47], [2.11, -8.89, 31.31], [3.57, -7.91, 29.55], [3.08, -10.35, 28.85], [4.54, -9.37, 26.9], [2.11, -8.89, 26.9], [3.57, -7.91, 24.91], [3.08, -10.35, 24.33], [2.59, -6.45, 22.73], [2.12, -8.89, 22.1], [3.59, -7.88, 20.15], [3.05, -10.35, 20.1], [1.62, -11.32, 31.47], [-0.82, -10.83, 31.31], [0.64, -9.86, 29.55], [0.16, -12.3, 28.85], [1.62, -11.32, 26.9], [-0.82, -10.83, 26.9], [0.64, -9.86, 24.91], [0.16, -12.31, 24.32], [-0.33, -8.4, 22.74], [-0.76, -10.84, 22.15], [0.63, -9.89, 20.12], [0.22, -12.43, 20.15], [-1.3, -13.27, 31.47], [-3.74, -12.78, 31.31], [-2.28, -11.81, 29.55], [-2.77, -14.25, 28.85], [-1.31, -13.27, 26.9], [-3.74, -12.78, 26.9], [-2.28, -11.81, 24.91], [-2.76, -14.24, 24.33], [-3.24, -10.34, 22.75], [-3.74, -12.74, 22.16], [-2.17, -11.76, 20.19], [-2.8, -14.14, 20.18]], "relaxed_positions_A": [[-5.85, -8.77, 7.02], [-4.39, -7.31, 6.93], [-4.39, -7.31, 9.09], [-5.85, -8.77, 9.09], [-5.85, -8.77, 11.17], [-4.39, -7.31, 11.17], [-4.39, -7.31, 13.3], [-5.85, -8.77, 13.23], [-5.84, -8.75, 15.43], [-4.4, -7.31, 15.33], [-4.39, -7.35, 17.77], [-5.86, -8.79, 17.34], [-5.85, -5.84, 7.02], [-4.39, -4.38, 6.93], [-4.39, -4.39, 9.09], [-5.85, -5.85, 9.09], [-5.85, -5.85, 11.17], [-4.39, -4.39, 11.17], [-4.4, -4.39, 13.3], [-5.85, -5.85, 13.21], [-5.87, -5.83, 15.49], [-4.39, -4.39, 15.34], [-4.39, -4.41, 17.74], [-5.84, -5.86, 17.4], [-2.92, -11.69, 7.02], [-1.47, -10.23, 6.93], [-1.46, -10.23, 9.09], [-2.92, -11.69, 9.09], [-2.92, -11.69, 11.17], [-1.46, -10.23, 11.17], [-1.46, -10.25, 13.3], [-2.92, -11.7, 13.21], [-2.89, -11.72, 15.48], [-1.46, -10.24, 15.33], [-1.42, -10.26, 17.73], [-2.9, -11.69, 17.39], [-2.92, -8.77, 7.02], [-1.47, -7.31, 6.93], [-1.46, -7.31, 9.09], [-2.92, -8.77, 9.09], [-2.92, -8.77, 11.17], [-1.46, -7.31, 11.17], [-1.46, -7.31, 13.3], [-2.92, -8.77, 13.23], [-2.93, -8.79, 15.42], [-1.46, -7.31, 15.32], [-1.44, -7.35, 17.58], [-2.91, -8.76, 17.33], [-2.92, -5.84, 7.02], [-1.47, -4.38, 6.93], [-1.46, -4.39, 9.09], [-2.92, -5.85, 9.09], [-2.92, -5.85, 11.17], [-1.46, -4.39, 11.17], [-1.46, -4.38, 13.3], [-2.93, -5.85, 13.23], [-2.96, -5.86, 15.42], [-1.46, -4.38, 15.33], [-1.5, -4.41, 17.62], [-2.93, -5.86, 17.33], [-2.92, -2.92, 7.02], [-1.47, -1.46, 6.93], [-1.46, -1.46, 9.09], [-2.92, -2.92, 9.09], [-2.92, -2.92, 11.17], [-1.46, -1.46, 11.17], [-1.46, -1.45, 13.3], [-2.92, -2.92, 13.23], [-2.93, -2.92, 15.42], [-1.46, -1.45, 15.33], [-1.48, -1.45, 17.77], [-2.91, -2.93, 17.33], [-0.0, -11.69, 7.02], [1.46, -10.23, 6.93], [1.46, -10.23, 9.09], [-0.0, -11.69, 9.09], [0.0, -11.69, 11.17], [1.46, -10.23, 11.17], [1.46, -10.24, 13.3], [0.0, -11.7, 13.21], [-0.02, -11.73, 15.47], [1.46, -10.24, 15.34], [1.5, -10.23, 17.71], [0.01, -11.7, 17.38], [-0.0, -8.77, 7.02], [1.46, -7.31, 6.93], [1.46, -7.31, 9.09], [-0.0, -8.77, 9.09], [0.0, -8.77, 11.17], [1.46, -7.31, 11.17], [1.47, -7.31, 13.3], [0.0, -8.78, 13.23], [0.01, -8.8, 15.41], [1.46, -7.31, 15.32], [1.49, -7.28, 17.58], [0.0, -8.77, 17.33], [-0.0, -5.84, 7.02], [1.46, -4.38, 6.93], [1.46, -4.39, 9.09], [-0.0, -5.85, 9.09], [0.0, -5.85, 11.17], [1.46, -4.39, 11.17], [1.46, -4.38, 13.3], [0.0, -5.85, 13.23], [0.0, -5.84, 15.39], [1.47, -4.39, 15.33], [1.42, -4.36, 17.64], [0.0, -5.85, 17.33], [-0.0, -2.92, 7.02], [-7.31, -7.31, 6.93], [-7.31, -7.31, 9.09], [-0.0, -2.92, 9.09], [0.0, -2.92, 11.17], [-7.31, -7.31, 11.17], [-7.31, -7.3, 13.3], [0.0, -2.92, 13.23], [-0.01, -2.89, 15.42], [-7.31, -7.3, 15.34], [-7.34, -7.31, 17.75], [-0.01, -2.92, 17.33], [-2.92, -14.61, 7.02], [-1.47, -13.15, 6.93], [-1.46, -13.16, 9.09], [5.85, -8.77, 9.09], [0.0, 0.0, 11.17], [-1.46, -13.16, 11.17], [-1.46, -13.16, 13.29], [-8.77, -5.85, 13.21], [-8.74, -5.82, 15.49], [-1.46, -13.16, 15.3], [-1.44, -13.17, 18.11], [-8.77, -5.84, 17.39], [2.92, -8.77, 7.02], [4.38, -7.31, 6.93], [4.38, -7.31, 9.09], [2.92, -8.77, 9.09], [2.92, -8.77, 11.17], [4.39, -7.31, 11.17], [4.4, -7.31, 13.3], [2.93, -8.77, 13.23], [2.95, -8.78, 15.43], [4.4, -7.31, 15.33], [4.41, -7.27, 17.76], [2.91, -8.76, 17.35], [2.92, -5.84, 7.02], [-4.39, -10.23, 6.93], [-4.39, -10.23, 9.09], [2.92, -5.85, 9.09], [2.92, -5.85, 11.17], [-4.39, -10.23, 11.17], [-4.38, -10.24, 13.3], [2.93, -5.85, 13.23], [2.96, -5.84, 15.42], [-4.37, -10.24, 15.34], [-4.38, -10.22, 17.72], [2.93, -5.85, 17.33], [2.53, -6.4, 31.57], [0.09, -5.92, 31.41], [1.55, -4.94, 29.66], [1.07, -7.38, 28.96], [2.53, -6.4, 27.0], [0.09, -5.92, 27.0], [1.55, -4.94, 25.01], [1.07, -7.38, 24.43], [0.57, -3.49, 22.82], [0.09, -5.92, 22.17], [1.62, -5.01, 20.17], [1.01, -7.43, 20.17], [-0.39, -8.35, 31.57], [-2.83, -7.86, 31.41], [-1.37, -6.89, 29.66], [-1.86, -9.33, 28.96], [-0.4, -8.35, 27.0], [-2.83, -7.86, 27.0], [-1.37, -6.89, 25.01], [-1.85, -9.32, 24.44], [-2.34, -5.44, 22.82], [-2.84, -7.88, 22.2], [-1.43, -6.83, 20.17], [-1.81, -9.31, 20.19], [-3.32, -10.3, 31.57], [-5.75, -9.81, 31.41], [-4.29, -8.84, 29.66], [-4.78, -11.28, 28.96], [-3.32, -10.3, 27.0], [-5.76, -9.81, 27.0], [-4.29, -8.84, 25.01], [-4.78, -11.27, 24.43], [-5.28, -7.39, 22.83], [-5.76, -9.8, 22.2], [-4.31, -8.84, 20.16], [-4.72, -11.28, 20.18], [0.58, -3.48, 31.57], [-1.86, -2.99, 31.41], [-0.4, -2.02, 29.66], [-0.88, -4.46, 28.96], [0.58, -3.48, 27.0], [-1.86, -2.99, 27.0], [-0.39, -2.02, 25.01], [-0.89, -4.46, 24.43], [4.46, -9.31, 22.83], [-1.87, -2.99, 22.2], [-0.41, -1.93, 20.19], [-0.81, -4.39, 20.17], [-2.34, -5.43, 31.57], [-4.78, -4.94, 31.41], [-3.32, -3.97, 29.66], [-3.81, -6.4, 28.96], [-2.35, -5.43, 27.0], [-4.78, -4.94, 27.0], [-3.32, -3.97, 25.01], [-3.81, -6.41, 24.43], [1.57, -11.29, 22.83], [-4.78, -4.97, 22.26], [-3.29, -4.04, 20.18], [-3.87, -6.4, 20.2], [-5.27, -7.38, 31.57], [-7.7, -6.89, 31.41], [-6.24, -5.92, 29.66], [-6.73, -8.35, 28.96], [-5.27, -7.38, 27.0], [-7.7, -6.89, 27.0], [-6.24, -5.92, 25.01], [-6.73, -8.36, 24.44], [-1.37, -13.23, 22.79], [-7.74, -6.9, 22.28], [-6.36, -5.97, 20.27], [-6.81, -8.35, 20.19], [4.48, -9.33, 31.57], [2.04, -8.84, 31.41], [3.5, -7.86, 29.66], [3.01, -10.3, 28.96], [4.47, -9.33, 27.0], [2.04, -8.84, 27.0], [3.5, -7.87, 25.01], [3.02, -10.3, 24.43], [2.52, -6.4, 22.82], [2.05, -8.84, 22.2], [3.51, -7.81, 20.21], [3.0, -10.3, 20.16], [1.55, -11.28, 31.57], [-0.88, -10.79, 31.41], [0.58, -9.81, 29.66], [0.09, -12.25, 28.96], [1.55, -11.28, 27.0], [-0.88, -10.79, 27.0], [0.58, -9.81, 25.01], [0.09, -12.26, 24.43], [-0.39, -8.35, 22.82], [-0.85, -10.79, 22.26], [0.56, -9.87, 20.18], [0.16, -12.36, 20.22], [-1.37, -13.22, 31.57], [-3.8, -12.74, 31.41], [-2.34, -11.76, 29.66], [-2.83, -14.2, 28.96], [-1.37, -13.23, 27.0], [-3.81, -12.74, 27.0], [-2.34, -11.76, 25.01], [-2.83, -14.19, 24.43], [-3.31, -10.29, 22.84], [-3.81, -12.71, 22.27], [-2.24, -11.71, 20.26], [-2.88, -14.09, 20.27]], "largest_force_eV_per_A": 0.034}, "run_times": ["structure search with the learned potential PET-MAD and D3 (264 atoms): 652 s on 16 vCPUs (AMD EPYC).", "r²SCAN+rVV10 relaxation of a slab in our DFT code, 8 runs (108 to 264 atoms): 86 to 921 s each on 16 vCPUs (Intel Xeon).", "r²SCAN+rVV10 single point of a slab in our DFT code, 3 runs (264 atoms): 352 to 366 s each on 60 vCPUs (AMD EPYC, Intel Xeon).", "r²SCAN+rVV10 single point of a slab in our DFT code, 4 runs (108 to 156 atoms): 101 to 427 s each on 16 vCPUs (Intel Xeon)."]}